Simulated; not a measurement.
{"formula": "AgBi2ScS5", "space_group": "Cmc2_1", "property": "Bader charges", "method": {"name": "r²SCAN, with Bader's analysis of the density", "program": "our DFT code", "known_error": "In our tests on over 100 crystals, our DFT code's and VASP's mean charges of an element differed by 0.01 e in the median, and by about 0.3 e at most, in perchlorates, where our DFT code's match a calculation with all the electrons."}, "notes": ["Sites are numbered by element in the order of the structure's list, and are given only where an element's atoms differ by 0.05 e or more.", "A Bader charge is not an oxidation state: in a salt it's usually smaller, and in an alloy it also counts how the atoms share the space.", "Our own script averages the atoms' charges, and gives any maximum of the density on a bond between two like atoms of a non-metal or metalloid to those atoms.", "The values leave out spin–orbit coupling.", "The remaining notes are on the crystal's structure and ground state.", "r²SCAN puts Cu's and Ag's filled d levels too high, so such a compound's gap is typically 0.6 to 1.1 eV too narrow, and can close.", "With spin–orbit coupling a gap in r²SCAN is usually too narrow, so it needn't be nearer the real one than the gap without."], "structure": {"cell": {"a": 3.892, "b": 16.383, "c": 13.454}, "sites": [["Ag", "4a", 0, 0.0633, 0], ["Bi", "4a", 0, 0.3775, 0.1939], ["Bi", "4a", 0, 0.3945, 0.7905], ["Sc", "4a", 0, 0.2858, 0.4385], ["S", "4a", 0, 0.0089, 0.6615], ["S", "4a", 0, 0.126, 0.4204], ["S", "4a", 0, 0.2152, 0.058], ["S", "4a", 0, 0.2287, 0.795], ["S", "4a", 0, 0.4371, 0.3769]], "relaxed_in": "r²SCAN", "starting_structure": "a calculated one from the Alexandria database"}, "values": {"mean_charges_e": {"Ag": 0.41, "Bi": 1.36, "Sc": 1.86, "S": -1.0}, "charges_of_unlike_sites_e": {"S1": -0.9, "S2": -0.91, "S3": -1.14, "S4": -1.09, "S5": -0.95}, "mean_basin_volumes_Å3": {"Ag": 20.4, "Bi": 24.0, "Sc": 10.4, "S": 27.1}}, "ground_state": {"method": "r²SCAN", "program": "our DFT code", "energy_above_hull_meV_per_atom": 68, "magnetic_order": "none"}, "run_times": {"this_property": ["Our DFT code, r²SCAN single point with Bader charges (18 atoms, 120 k-points): 58 s on 4 vCPUs (AMD EPYC)."]}}